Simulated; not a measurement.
{"formula": "PdSe2", "space_group": "Pbca", "property": "the optical frequencies, with the atoms that move in each", "method": {"name": "lattice dynamics at Γ, starting from the crystal as relaxed in revTPSS", "program": "VASP 6.6.1", "run_in": "revTPSS", "as_run": ["VASP calculated the vibrations at Γ from displacements in revTPSS, for the relaxed crystal."], "in_general": "The harmonic frequencies at the zone centre of the primitive cell are calculated in the ground state's own method and magnetic order, for a metal or an insulator. They leave out the longitudinal shift, anharmonicity and the rest of the zone, so they can't show that a crystal is stable. Against 15 or more crystals' measurements, r²SCAN's and HSE06's highest frequency was typically 2 or 3% off, more if soft. Our DFT code gives the force constants, or VASP the forces on displaced atoms, from which our own scripts take them. The scripts impose the crystal's symmetry and the acoustic sum rule, and find the modes."}, "notes": ["VASP calculated the vibrations at Γ from displacements in revTPSS, for the relaxed crystal."], "values": {"lowest_optical_vibration_at_Γ_in_cm⁻¹": 20, "highest_vibration_at_Γ_without_the_longitudinal_shift_in_cm⁻¹": 256}, "structure": {"cell": {"a": 5.768, "b": 5.898, "c": 7.654}, "sites": [["Pd", "4a", 0, 0, 0], ["Se", "8c", 0.1114, 0.1186, 0.4037]], "relaxed_in": "revTPSS", "starting_structure": "a measured one from the Crystallography Open Database"}, "notes_on_the_results": {"notes": ["Optical vibrations at Γ in cm⁻¹, each with the element that has the largest share of its kinetic energy: 20 (57% Se), 31 (57% Se), 34 (73% Pd), 64 (91% Pd), 65 (94% Pd), 92 (95% Se), 93 (97% Se), 106 (70% Pd), 111 (65% Se), 115 (72% Se), 115 (69% Se), 124 (56% Se), 125 (54% Se), 135 (100% Se), 137 (100% Se), 139 (100% Se), 145 (100% Se), 195 (100% Se), 196 (100% Se), 204 (63% Pd), 205 (62% Pd), 213 (100% Se), 216 (65% Pd), 216 (100% Se), 216 (64% Pd), 239 (57% Pd), 243 (55% Pd), 245 (100% Se), 246 (54% Pd), 246 (100% Se), 247 (54% Pd), 256 (100% Se), 256 (100% Se).", "Each element's frequency in cm⁻¹, if one of its atoms moved in every primitive cell, all in step, with the other atoms held, as a root mean square over sites and directions: Pd 155 and Se 175. The root mean square of all the frequencies at Γ, with the three acoustic ones as zero, is 168 cm⁻¹."]}, "run_times": {"this_calculation": ["VASP, revTPSS forces in one displaced cell for Γ phonons, 9 runs (12 atoms, 350 k-points): 8.0 to 15 min each on 16 vCPUs (AMD EPYC), summing to 1.8 h."]}}